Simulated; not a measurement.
{"formula": "Li2CdSnSe4", "space_group": "Pna2_1", "property": "Bader charges", "method": {"name": "r²SCAN+rVV10, with Bader's analysis of the density", "program": "our DFT code", "known_error": "In our tests on over 100 crystals, our DFT code's and VASP's mean charges of an element differed by 0.01 e in the median, and by about 0.3 e at most, in perchlorates, where our DFT code's match a calculation with all the electrons."}, "notes": ["A Bader charge is not an oxidation state: in a salt it's usually smaller, and in an alloy it also counts how the atoms share the space.", "Our own script averages the atoms' charges, and gives any maximum of the density on a bond between two like atoms of a non-metal or metalloid to those atoms.", "The values leave out spin–orbit coupling.", "The remaining notes are on the crystal's structure and ground state.", "The gap in r²SCAN+rVV10 is typically 20 to 30% too narrow, by our tests.", "With spin–orbit coupling a gap in r²SCAN+rVV10 is usually too narrow, so it needn't be nearer the real one than the gap without."], "caution": "The crystal's structure or ground state is in some doubt; see the notes after the results.", "values": {"mean_charges_e": {"Li": 0.88, "Cd": 0.81, "Sn": 1.33, "Se": -0.98}, "mean_basin_volumes_Å3": {"Li": 3.8, "Cd": 22.0, "Sn": 21.0, "Se": 39.3}}, "structure": {"cell": {"a": 14.489, "b": 8.407, "c": 6.822}, "sites": [["Li", "4a", 0.0783, 0.2494, -0.0064], ["Li", "4a", 0.1643, 0.0037, 0.5], ["Cd", "4a", 0.1637, 0.4958, 0.5013], ["Sn", "4a", 0.0854, 0.7488, 1.0005], ["Se", "4a", 0.0776, 0.2414, 0.3676], ["Se", "4a", 0.086, 0.7586, 0.372], ["Se", "4a", 0.1636, 0.9978, 0.8719], ["Se", "4a", 0.1684, 0.4988, 0.8904]], "relaxed_in": "r²SCAN+rVV10", "starting_structure": "a measured one from the Crystallography Open Database"}, "ground_state": {"method": "r²SCAN+rVV10", "program": "our DFT code", "energy_above_hull_meV_per_atom": 0, "magnetic_order": "none"}, "notes_on_the_results": {"notes": ["The remaining notes are on the crystal's structure and ground state.", "The ground state's band edges weren't searched for again with spin–orbit coupling, so its gap with that may be too wide."]}, "run_times": {"this_property": ["Our DFT code, r²SCAN+rVV10 single point with Bader charges (32 atoms, 48 k-points): 83 s on 16 vCPUs (Intel Xeon)."]}}